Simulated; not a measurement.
{"formula": "Y2HgOsO8", "space_group": "Cmmm", "property": "relaxed structure and formation energy", "method": {"name": "r²SCAN", "program": "dft", "known_error": "On oxides and halides in our tests, it missed measured formation enthalpies by 0.07 eV per atom and volumes by 1% on average. Its competing phases and elements may have used any of our builds. Put on one zero, their energies agreed within 0.13 meV per atom in nine of ten, but about one magnetic run in fifty ended in another state."}, "notes": ["A learned potential took the relaxation's first steps, and DFT finished it. No distortion of lower symmetry was looked for, except any that an order of spins or orbitals brings, so the crystal may be unstable against one.", "The values with spin–orbit coupling rest on a further run, with no atom moved. All the others leave it out.", "The hull is built from a list of measured and predicted phases of these elements, in the same method. Most of those were relaxed by a learned potential and then loosely by DFT, which in a few left the potential's cell as it was.", "In our tests the cohesive energies of 22 transition metals missed by 0.4 eV per atom on average, and a compound carries its elements' errors in proportion.", "A label such as O1 counts that element's sites, in the structure's order.", "Our list of phases has no other structure of this formula, so none was compared.", "With spin–orbit coupling a gap in r²SCAN is usually too narrow, so it needn't be nearer the real one than the gap without."], "values": {"formation_energy_eV_per_atom": -2.072, "energy_above_hull_meV_per_atom": 44, "cohesive_energy_eV_per_atom": 5.37, "band_gap_eV": 0.72, "gap_is_direct": false, "least_direct_gap_eV": 0.95, "density_g_per_cm3": 6.91, "volume_Å3_per_atom": 13.95, "magnetic_order": "none", "formation_energy_with_spin_orbit_eV_per_atom": -2.073, "band_gap_with_spin_orbit_eV": 0.61, "least_direct_gap_with_spin_orbit_eV": 0.8, "dimensions_of_bonding": 3, "is_polar": false, "nearest_neighbours_Å": {"Os–O": 1.84, "Hg–O": 2.0, "Y–O": 2.21}, "neighbours": {"Y": "6 O (2 at 2.21, 2 at 2.27 and 2 at 2.34 Å) [YO₆ octahedron, angles 73 to 105°]", "Hg": "6 O (2 at 2.00 and 4 at 2.64 Å, the nearest two 180° apart)", "Os": "6 O (4 at 1.84 and 2 at 1.86 Å) [OsO₆ octahedron]", "O1": "1 Hg at 2.00 Å and 2 Y at 2.21 Å", "O2": "1 Os at 1.86 Å and 2 Y at 2.34 Å", "O3": "1 Os at 1.84 Å, 1 Y at 2.27 Å and 1 Hg at 2.64 Å"}, "shortest_distances_of_other_pairs_Å": {"Y–Y": 3.55, "Hg–Os": 3.61, "Y–Hg": 3.76, "Y–Os": 3.79}, "lowest_mixture_of_other_formulas": [{"formula": "Y2HgO4", "space_group": "C2/m", "share_of_atoms": 0.583, "formation_energy_eV_per_atom": -2.896, "structure_is_from": "the Materials Project"}, {"formula": "OsO4", "space_group": "C2/c", "share_of_atoms": 0.417, "formation_energy_eV_per_atom": -1.023, "structure_is_from": "the Materials Project"}], "energy_above_that_mixture_meV_per_atom": 44}, "structure": {"cell": {"a": 6.63, "b": 6.986, "c": 7.228}, "sites": [["Y", "4k", 0, 0, 0.2457], ["Hg", "2b", 0.5, 0, 0], ["Os", "2c", 0.5, 0, 0.5], ["O", "4g", 0.1978, 0, 0], ["O", "4h", 0.2189, 0, 0.5], ["O", "8n", 0, 0.3156, 0.3184]], "relaxed_in": "r²SCAN", "before_relaxation": {"source": "a calculated one from the Alexandria database", "space_group": "Cmmm", "cell": {"a": 6.731, "b": 7.08, "c": 7.28}, "sites": [["Y", "4k", 0, 0, 0.2464], ["Hg", "2b", 0.5, 0, 0], ["Os", "2c", 0.5, 0, 0.5], ["O", "4g", 0.1962, 0, 0], ["O", "4h", 0.2186, 0, 0.5], ["O", "8n", 0, 0.3151, 0.3172]]}}, "notes_on_the_results": {"notes": ["Through its 6 O, Y shares edges with 2 Y, and corners with 4 Hg and 4 Os. Through its 6 O, Hg shares edges with 2 Os, and corners with 8 Y. Through its 6 O, Os shares edges with 2 Hg, and corners with 8 Y.", "The formation energy is relative to hcp Y (ferromagnetic in r²SCAN, unlike the real metal; the moments lower that metal by about 40 meV per Y atom), solid Hg, hcp Os and O₂ molecules.", "No moments survive from a start with parallel spins.", "The band gap is indirect, from a point near k = (0.46, 0.07, 0.5) to the zone-boundary point k = (0, 0, 0.5). The least direct gap lies at the zone-boundary point k = (0.5, 0.5, 0.5). Here k is in the reciprocal axes of the conventional cell.", "At its size, the gap in r²SCAN is typically 20 to 40% too narrow, by our tests, and can be under half the real one."]}, "run_times": {"relaxation_and_ground_state": ["The learned potential PET-MAD, first guess at the structure, which DFT may not use (12 atoms): 16 s on 4 vCPUs (AMD EPYC).", "r²SCAN single point, 4 runs (12 atoms): from 5 s (72 k-points) to 15 s (256 k-points) on 4 vCPUs (Intel Xeon), summing to 46 s.", "r²SCAN relaxation (12 atoms, 108 k-points, 6 steps): 11 s on 4 vCPUs (Intel Xeon).", "r²SCAN single point with band energies (12 atoms, 144 k-points, bands at 141 k-points): 9 s on 16 vCPUs (Intel Xeon).", "r²SCAN single point with band energies, 2 runs (12 atoms, 144 k-points): 12 s (bands at 20 k-points) and 16 s (bands at 45 k-points) on 4 vCPUs (Intel Xeon).", "r²SCAN+SOC single point with band energies, 2 runs (12 atoms, 72 k-points): 10 s (bands at 11 k-points) and 12 s (with a search for the band edges over many further k-points) on 16 vCPUs (Intel Xeon).", "Together these used 15 vCPU-minutes."]}}